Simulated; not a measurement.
{"material": "amorphous Tm₀.₆Al₀.₄O₀.₉₁N₀.₃₉ on InGaAs₂", "family": "amorphous insulators on silicon, germanium and other cubic channels", "design": {"channel": "InGaAs2", "host": "Tm", "guest": "Al", "share": 0.4, "nitrogen": 0.3}, "what": "one cell of amorphous Tm₀.₆Al₀.₄O₀.₉₁N₀.₃₉", "formula": "Al20Tm30N20O45", "method": "Quenched from the melt with the learned potential PET-MAD, which also gave the vibrations, and relaxed with its cell in r²SCAN (our DFT code). The gap with vibrations is from one snapshot, so its difference from the gap at rest is noisy. A gap is at Γ. It passes over one filled level for every 20 anions, and up to as many empty ones that are spread over fewer than ten atoms. The optical permittivity is from r²SCAN in VASP.", "check_against_measurements": {"summary": "This method failed its check, against internal photoemission from one group on 12 channels and photoemission from seven groups on silicon. Between channels, a change in the insulator's conduction edge over the channel's valence edge was 0.68 eV off (root mean square), where 0.5 was allowed and predicting no change gives 0.70. A change of insulator was 0.69 eV off for electrons, against 0.64, and 0.87 for holes, against 0.92. Without silica, both were about twice as far off as predicting no change. Against internal photoemission, the conduction edges of insulators other than silica lay 0.5 eV too low on silicon, on average, and 0.5 eV too high on germanium. Barriers for holes were 0.7 eV too high on average, and Al₂O₃'s and HfO₂'s on silicon 0.9 to 2.3 eV too high. Nine of the alloy channels weren't compared, SiGe among them. The channel's gap, which the barrier for electrons subtracts, is unchecked, as are the density, the permittivity and the bonds.", "properties": {}}, "known_limit": "Where our DFT code holds a lanthanide's 4f shell in the core, it uses pslibrary's PAW files with an added f projector. That projector was set by agreement with VASP, so a repeat in VASP isn't wholly independent.", "caveats": ["The learned potential treated Tm as Lu. DFT has Tm with its 4f shell in the core, so the edges leave out any 4f levels.", "By our own rule, a cell is partly crystallised if its cations' strongest Bragg peak is over half a perfect crystal's. Glassy ones have 0.15 to 0.4 of it, and some lie between.", "The hybrid's gaps of these glasses can miss those of real films by about 2 eV either way. Silica's is 9.9 eV against a measured 8.9 (Afanas'ev and Stesmans, 2000)."], "quench_ps": 13.8, "partly_crystallised": false, "density_g_cm3": 7.201, "optical_permittivity_zz": 4.058, "gap_ev": {"r2scan": 2.727, "hse06": 3.54, "dielectric_dependent_pbe0": 4.237, "dielectric_dependent_pbe0_with_vibrations": 3.949}, "cations": {"Al": {"anions_around": 4.25, "median_bond_angstrom": 1.847}, "Tm": {"anions_around": 6.033, "median_bond_angstrom": 2.276}}, "largest_force_left_ev_angstrom": 0.013, "structure_from_learned_potential": {"lattice_angstrom": [[11.482, 0.0, 0.0], [0.0, 11.482, 0.0], [0.0, 0.0, 11.482]], "sites_fractional": [["N", 0.8497, 0.932, 0.7629], ["Al", 0.2907, 0.68, 0.655], ["N", 0.3695, 0.1847, 0.0997], ["N", 0.7805, 0.418, 0.2706], ["Al", 0.7597, 0.4742, 0.4148], ["O", 0.3551, 0.3216, 0.8491], ["Tm", 0.9697, 0.4002, 0.9519], ["Tm", 0.765, 0.6848, 0.5772], ["Tm", 0.1158, 0.9085, 0.8621], ["Tm", 0.9408, 0.0336, 0.6134], ["O", 0.9957, 0.7602, 0.8927], ["Al", 0.8769, 0.0567, 0.8667], ["O", 0.7504, 0.0629, 0.9618], ["Tm", 0.6046, 0.8471, 0.1345], ["O", 0.3161, 0.8144, 0.2254], ["Tm", 0.9586, 0.3471, 0.2585], ["Al", 0.6001, 0.0406, 0.9059], ["Tm", 0.6093, 0.9992, 0.5845], ["N", 0.209, 0.8933, 0.4428], ["Tm", 0.4501, 0.3702, 0.0019], ["N", 0.1462, 0.0082, 0.216], ["N", 0.9089, 0.1718, 0.7594], ["Tm", 0.8918, 0.6466, 0.2448], ["O", 0.3981, 0.7487, 0.5583], ["O", 0.3611, 0.0751, 0.756], ["Tm", 0.3268, 0.9855, 0.142], ["O", 0.0276, 0.6959, 0.3785], ["N", 0.9851, 0.0084, 0.9717], ["Tm", 0.4751, 0.2236, 0.7342], ["N", 0.7547, 0.7036, 0.7734], ["O", 0.6528, 0.3802, 0.4768], ["Tm", 0.0924, 0.6546, 0.025], ["N", 0.2206, 0.8114, 0.7191], ["O", 0.7822, 0.915, 0.1963], ["O", 0.1505, 0.4825, 0.9727], ["O", 0.1909, 0.6213, 0.5486], ["O", 0.5271, 0.5033, 0.3166], ["Al", 0.2219, 0.2836, 0.5204], ["Tm", 0.4046, 0.847, 0.3898], ["N", 0.6447, 0.155, 0.18], ["Tm", 0.4655, 0.4141, 0.4831], ["Al", 0.67, 0.4436, 0.6214], ["Tm", 0.6606, 0.6404, 0.9418], ["N", 0.5548, 0.1999, 0.9224], ["Al", 0.9018, 0.7691, 0.7698], ["Al", 0.3867, 0.1494, 0.4626], ["Tm", 0.2984, 0.1494, 0.9162], ["O", 0.2758, 0.3996, 0.4264], ["O", 0.0171, 0.4125, 0.4283], ["O", 0.9875, 0.0058, 0.4291], ["N", 0.2283, 0.1553, 0.4255], ["Al", 0.57, 0.0988, 0.3134], ["O", 0.819, 0.5013, 0.5567], ["O", 0.9923, 0.7681, 0.1421], ["Tm", 0.8776, 0.8718, 0.0419], ["Al", 0.0699, 0.1875, 0.7667], ["O", 0.6324, 0.8204, 0.5704], ["O", 0.5946, 0.9483, 0.7824], ["O", 0.7923, 0.4975, 0.9507], ["O", 0.7413, 0.6289, 0.3861], ["Al", 0.4872, 0.5334, 0.7436], ["Al", 0.6226, 0.6227, 0.2793], ["O", 0.6445, 0.1569, 0.6708], ["Al", 0.7738, 0.4859, 0.1119], ["Tm", 0.6938, 0.3492, 0.9001], ["N", 0.9477, 0.5026, 0.1264], ["N", 0.1811, 0.5996, 0.2029], ["N", 0.7161, 0.6385, 0.1444], ["O", 0.3305, 0.5423, 0.7211], ["Tm", 0.1353, 0.8084, 0.2607], ["O", 0.7608, 0.3612, 0.7188], ["Tm", 0.3641, 0.6524, 0.1464], ["O", 0.4362, 0.0125, 0.5185], ["Tm", 0.3969, 0.8225, 0.9074], ["Al", 0.5194, 0.1327, 0.0753], ["N", 0.479, 0.2282, 0.3608], ["Tm", 0.2739, 0.9692, 0.6279], ["Tm", 0.2955, 0.2706, 0.254], ["O", 0.4989, 0.72, 0.0287], ["O", 0.5472, 0.4909, 0.8819], ["Tm", 0.9558, 0.3826, 0.6087], ["O", 0.9339, 0.7613, 0.6202], ["Al", 0.5298, 0.7249, 0.6322], ["Al", 0.1417, 0.0288, 0.3768], ["O", 0.6776, 0.0459, 0.4155], ["Al", 0.183, 0.4525, 0.125], ["N", 0.5042, 0.9763, 0.0211], ["Al", 0.7776, 0.1605, 0.0884], ["O", 0.8991, 0.1604, 0.1935], ["O", 0.709, 0.8297, 0.9657], ["N", 0.127, 0.2347, 0.9046], ["O", 0.5248, 0.7401, 0.2797], ["Tm", 0.6107, 0.3406, 0.2577], ["O", 0.4766, 0.9828, 0.2733], ["O", 0.1299, 0.2873, 0.6462], ["Tm", 0.2005, 0.4166, 0.8011], ["O", 0.2606, 0.7278, 0.9964], ["O", 0.1068, 0.0421, 0.7068], ["O", 0.2562, 0.9692, 0.9644], ["N", 0.1267, 0.3115, 0.1771], ["Tm", 0.0933, 0.7725, 0.5362], ["O", 0.3427, 0.4418, 0.1327], ["N", 0.5858, 0.5804, 0.6104], ["Al", 0.7125, 0.8538, 0.8096], ["O", 0.0152, 0.4481, 0.7736], ["O", 0.6252, 0.3994, 0.0811], ["Al", 0.7828, 0.2176, 0.669], ["O", 0.5276, 0.3895, 0.675], ["O", 0.8678, 0.2069, 0.5415], ["O", 0.834, 0.2761, 0.0042], ["Tm", 0.0681, 0.1326, 0.0903], ["O", 0.3684, 0.2562, 0.5773], ["Tm", 0.8371, 0.0364, 0.3202], ["Tm", 0.1486, 0.5376, 0.3878], ["O", 0.4823, 0.7072, 0.7792]]}, "structure_after_r2scan": {"lattice_angstrom": [[11.6, -0.195, 0.094], [-0.195, 11.585, 0.044], [0.094, 0.044, 11.342]], "sites_fractional": [["N", 0.845, 0.9314, 0.7789], ["Al", 0.3081, 0.678, 0.6582], ["N", 0.3673, 0.1831, 0.1007], ["N", 0.7868, 0.4249, 0.272], ["Al", 0.7587, 0.4815, 0.415], ["O", 0.3543, 0.3262, 0.8504], ["Tm", 0.9793, 0.3966, 0.957], ["Tm", 0.7686, 0.6885, 0.5801], ["Tm", 0.1208, 0.9055, 0.8645], ["Tm", 0.9395, 0.0019, 0.6179], ["O", 0.9943, 0.7605, 0.8952], ["Al", 0.8789, 0.0594, 0.8686], ["O", 0.7458, 0.0785, 0.9503], ["Tm", 0.6007, 0.8661, 0.1288], ["O", 0.3154, 0.814, 0.2284], ["Tm", 0.9578, 0.3479, 0.2583], ["Al", 0.5987, 0.0581, 0.8819], ["Tm", 0.6189, 0.0007, 0.58], ["N", 0.2059, 0.8919, 0.4461], ["Tm", 0.455, 0.3747, 0.001], ["N", 0.1466, 0.0075, 0.2176], ["N", 0.9155, 0.1698, 0.7433], ["Tm", 0.8959, 0.6392, 0.2491], ["O", 0.4047, 0.7344, 0.5373], ["O", 0.3578, 0.0796, 0.7595], ["Tm", 0.3224, 0.985, 0.1377], ["O", 0.0305, 0.6875, 0.3897], ["N", 0.9842, 0.0109, 0.9733], ["Tm", 0.4702, 0.2287, 0.7372], ["N", 0.7529, 0.7071, 0.7773], ["O", 0.6542, 0.3803, 0.4743], ["Tm", 0.0926, 0.6531, 0.0263], ["N", 0.2317, 0.8111, 0.7165], ["O", 0.7812, 0.9241, 0.1965], ["O", 0.1599, 0.4863, 0.9722], ["O", 0.1965, 0.6138, 0.5572], ["O", 0.5362, 0.5071, 0.319], ["Al", 0.224, 0.2822, 0.5219], ["Tm", 0.408, 0.8522, 0.3857], ["N", 0.6388, 0.1611, 0.1727], ["Tm", 0.4656, 0.4203, 0.4839], ["Al", 0.6745, 0.4404, 0.6192], ["Tm", 0.6649, 0.6388, 0.9516], ["N", 0.549, 0.2138, 0.9228], ["Al", 0.8965, 0.7777, 0.7782], ["Al", 0.3875, 0.1523, 0.4649], ["Tm", 0.2897, 0.1568, 0.9186], ["O", 0.2756, 0.3988, 0.4259], ["O", 0.0111, 0.4053, 0.4346], ["O", 0.9874, 0.0119, 0.4289], ["N", 0.2298, 0.1514, 0.4322], ["Al", 0.559, 0.1026, 0.3033], ["O", 0.8204, 0.5057, 0.559], ["O", 0.9952, 0.7653, 0.1472], ["Tm", 0.8798, 0.8667, 0.0487], ["Al", 0.0723, 0.1838, 0.761], ["O", 0.6392, 0.8219, 0.5623], ["O", 0.5847, 0.9302, 0.7859], ["O", 0.7967, 0.4977, 0.9452], ["O", 0.7423, 0.634, 0.3871], ["Al", 0.4926, 0.5344, 0.74], ["Al", 0.6264, 0.6313, 0.2763], ["O", 0.6365, 0.1361, 0.7203], ["Al", 0.7816, 0.4865, 0.1082], ["Tm", 0.6999, 0.3483, 0.8982], ["N", 0.9526, 0.5036, 0.1219], ["N", 0.1832, 0.5987, 0.2054], ["N", 0.7266, 0.637, 0.1439], ["O", 0.3397, 0.5295, 0.709], ["Tm", 0.136, 0.8044, 0.2678], ["O", 0.7651, 0.3405, 0.6997], ["Tm", 0.3632, 0.6613, 0.1405], ["O", 0.4377, 0.0179, 0.5205], ["Tm", 0.4056, 0.8354, 0.8953], ["Al", 0.5157, 0.1359, 0.066], ["N", 0.4775, 0.2315, 0.3583], ["Tm", 0.2727, 0.9766, 0.6266], ["Tm", 0.2947, 0.2719, 0.2532], ["O", 0.5002, 0.7297, 0.0191], ["O", 0.5492, 0.4984, 0.88], ["Tm", 0.9519, 0.3877, 0.6265], ["O", 0.9369, 0.7905, 0.6244], ["Al", 0.5327, 0.7219, 0.6151], ["Al", 0.14, 0.0264, 0.3801], ["O", 0.6529, 0.0332, 0.3961], ["Al", 0.19, 0.4552, 0.126], ["N", 0.504, 0.9851, 0.0074], ["Al", 0.7751, 0.1601, 0.0882], ["O", 0.8933, 0.1618, 0.199], ["O", 0.7112, 0.8297, 0.975], ["N", 0.122, 0.2412, 0.8998], ["O", 0.5283, 0.745, 0.2724], ["Tm", 0.6145, 0.3445, 0.2581], ["O", 0.4682, 0.9866, 0.2608], ["O", 0.1279, 0.2918, 0.6452], ["Tm", 0.2042, 0.4164, 0.7989], ["O", 0.2602, 0.7392, 0.9964], ["O", 0.1079, 0.0376, 0.7106], ["O", 0.2543, 0.9753, 0.9622], ["N", 0.1258, 0.3138, 0.1746], ["Tm", 0.104, 0.7635, 0.5508], ["O", 0.3454, 0.4421, 0.1359], ["N", 0.5955, 0.5807, 0.6093], ["Al", 0.708, 0.8537, 0.8194], ["O", 0.0181, 0.4575, 0.7768], ["O", 0.6309, 0.4058, 0.0789], ["Al", 0.7752, 0.1878, 0.6759], ["O", 0.5363, 0.3894, 0.6764], ["O", 0.7939, 0.095, 0.5538], ["O", 0.8349, 0.2803, 0.0082], ["Tm", 0.0636, 0.131, 0.0988], ["O", 0.3689, 0.2616, 0.5774], ["Tm", 0.8269, 0.0381, 0.3331], ["Tm", 0.1479, 0.5329, 0.3948], ["O", 0.4614, 0.7061, 0.7562]]}, "run_times": ["r²SCAN and HSE06 on the channel's crystal in our DFT code (8 atoms): 279 s on 16 vCPUs (AMD EPYC).", "melt, quench and vibrations of the glass with PET-MAD, 6 runs (115 atoms): 2,224 to 2,923 s each on 4 vCPUs (AMD EPYC).", "r²SCAN relaxation of the glass in our DFT code, 6 runs (115 atoms): 216 to 487 s each on 16 vCPUs (AMD EPYC, Intel Xeon).", "levels of the glass in our DFT code, once with HSE06 and twice with dielectric-dependent PBE0, 6 runs (115 atoms): 228 to 716 s each on 16 vCPUs (AMD EPYC, Intel Xeon).", "melt and quench of the insulator on the channel with PET-MAD, 10 runs (253 atoms): 546 to 1,630 s each on 16 vCPUs (AMD EPYC, Intel Xeon).", "r²SCAN relaxation of the stack in our DFT code, 10 runs (253 atoms): 312 to 1,015 s each on 16 vCPUs (Intel Xeon)."]}